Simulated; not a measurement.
{"film": "amorphous In–Ga–Zn oxide (In:Ga:Zn = 1:3:2)", "defect": "one added H", "method": "Plane-wave PAW DFT in VASP 6.6.1, with the potentials In_d, Ga_d_GW, Zn, O and H, at 450 eV, in a periodic amorphous cell of about 72 metal atoms, made self-consistent at the one k-point (¼, ¼, ¼). Each run begins with a rough one in PBEsol, which in a charged cell gives a BRMIX warning, as it starts from neutral atoms. Every run is a single point at a structure that r²SCAN relaxed in our DFT code, in a cell that a learned potential had quenched. A defect's structure is a minimum from a search about one site. It needn't be the lowest there, nor its charge the stable one. The cell has one defect for about 100 O, and a uniform background cancels any charge. Its O are matched to the perfect film's by the least movement, which also names any vacant site, and a distance from the defect is from the nearest of that site and its H. r²SCAN and LAK are meta-GGAs, and HSE06 is a screened hybrid. A quadrupole coupling, as NMR sees it, is C_Q = eQV_zz/h, where V_zz is the largest principal value in size of the electric field gradient at the nucleus, with the atoms at rest and no spin. η is that tensor's asymmetry, from 0 to 1, and near 1 the sign of C_Q means little. Q is 2.85783 for ²H, −25.58 for ¹⁷O, 772 for ¹¹⁵In, 107 for ⁷¹Ga and 122 for ⁶⁷Zn, in mb (Pyykkö, Mol. Phys. 116, 1328, 2018), the last good to 8%. The cores are frozen, so their polarisation is left out. The atoms described are any H, any hydroxyl's O, the nearest metal to any H on metal and, where electrons are trapped, the nearby metal or pair of metals whose spheres gain most s electrons in r²SCAN. Beside an H, those must also match the metals that hold the electrons in our DFT code. If that leaves no O or no metal, the most changed one is added, which is that within 4 Å whose 1s level the defect moves most, up or down. In, Ga and Zn count as bonded to O within 2.65, 2.35 and 2.5 Å, and to H within 2.45, 2.2 and 2.25, and H to O within 1.3.", "film's_making": "The film is modelled by 8 cubic, periodic and stoichiometric cells of 168 atoms, with no surface and no hydrogen of their own. A learned potential cooled each from a melt, at 10 K/ps from 1,900 to 700 K, at no pressure. r²SCAN relaxed the cells to zero pressure, though a cube keeps a shear stress of about 1 GPa, and aged them: it put a vacancy (neutral, and +2) or a proton at each O, or a hydride beside each metal atom, relaxed, undid that and relaxed again, and kept any form that was over 0.04 eV lower with no O–O or metal–metal bond. A wider search can still find lower ones. A sputtered or ALD film isn't made so, and its structure may differ.", "known_errors": "Against PySCF's r²SCAN with all electrons in 11 small molecules, the gradients at In, Ga and Zn were on average 10 to 12% too small with the usual potentials, and 2 to 4% with semicore ones, which free the next s and p shells. With either they were about 4% too small at O, and 3% too large at H. In four cells of amorphous InGaZnO₄, semicore potentials raised In's by 10%, Ga's by 9% and Zn's by 4%. No value here is corrected for that. In five defects' cells with the usual potentials, a cutoff of 600 eV or four k-points moved an element's in r²SCAN by under 1% on average. No larger cell was tried, and no second code has repeated a film.", "lab_check": "Against seven measured couplings of Zn, Ga and O in crystalline oxides and hydroxides, r²SCAN's median miss was 20%, which misses our bar of 15%, LAK's 20% and HSE06's 18%. r²SCAN's were 20 to 26% too small at three Ga, 43% at the one Zn, and up to 17% too large at three O. With semicore potentials, which we tried afterwards, its median miss was 18%. We found none at In or H, or in a film.", "series": "Quadrupole couplings: added H atoms in amorphous In–Ga–Zn oxide (In:Ga:Zn = 1:3:2)", "cell": {"name": "cell 5, site 165", "atoms_with_no_defect": "In12 Ga36 Zn24 O96", "side_Å": 12.89, "film's_density_g/cm³": 5.48}, "charge": "−1", "hydrogen_is": "H on metal", "atoms_within_4_Å_of_the_defect_or_described_below,_by_their_numbers_in_this_cell,_xyz_in_Å": "H 168: 0.00 0.00 0.00; Ga 29: -1.49 -0.20 0.48; Ga 44: 0.24 2.25 -0.95; O 144: -0.54 2.36 0.75; O 142: -0.61 1.14 -2.28; O 116: -1.85 -1.89 -0.17; O 117: -1.41 -0.04 2.36; Zn 71: -0.02 1.43 2.40; Zn 68: -0.70 -2.22 -1.71; O 165: 2.06 1.90 -0.87; O 152: 1.80 0.63 2.33; O 100: -2.92 0.65 -0.41; O 154: 0.88 -2.41 1.84; O 162: 0.55 -1.34 -2.98; Zn 58: 2.85 1.60 0.87; Ga 25: -2.46 0.96 -2.17; Zn 53: -0.66 -1.87 2.85; O 95: 1.01 -3.14 -1.15; O 140: 3.13 -0.70 -1.47; In 6: 2.71 -1.24 2.15; Ga 32: 2.15 -2.05 -2.18; Ga 41: 0.32 0.31 -3.72; Ga 36: 2.95 0.94 -2.23; Ga 33: 0.72 -3.72 0.56", "about_this_form": ["This form came from a search for H on metal, which usually isn't the lowest at this charge: in r²SCAN a hydroxyl beside a metal–metal bond is often lower.", "The film doesn't go back once this defect is undone, so its changes include a lasting rearrangement."], "nuclei": [{"nucleus": "²H of atom 168", "is": "an H on metal", "neighbours_(and_how_many_O_each_metal_has)": "Ga at 1.58 Å (3 O); nearest O at 2.54 and 2.62 Å", "C_Q_MHz": {"r²SCAN": 0.068, "LAK": 0.071, "HSE06": 0.069}, "η": {"r²SCAN": 0.08, "LAK": 0.09, "HSE06": 0.08}}, {"nucleus": "¹⁷O of atom 117", "is": "the most changed O within 4 Å", "neighbours_(and_how_many_O_each_metal_has)": "Ga at 1.89 Å (3 O), Zn at 2.02 Å (4 O), Zn at 2.04 Å (4 O), In at 2.26 Å (6 O)", "from_the_defect_Å": 2.75, "in_the_perfect_film": "Ga at 1.83 Å (4 O), Zn at 2.03 Å (4 O), Zn at 2.06 Å (4 O), In at 2.30 Å (6 O)", "moved_from_there_Å": 0.09, "in_the_perfect_film_in_r²SCAN": {"C_Q_MHz": -3.21, "η": 0.42}, "C_Q_MHz": {"r²SCAN": 2.76, "LAK": 2.59, "HSE06": 2.86}, "η": {"r²SCAN": 0.87, "LAK": 0.9, "HSE06": 0.9}}, {"nucleus": "⁷¹Ga of atom 29", "is": "the nearest metal to an H on metal", "neighbours": "O at 1.85, 1.88 and 1.89 Å; H at 1.58 Å; nearest metal Zn at 2.91 Å", "from_the_defect_Å": 1.58, "in_the_perfect_film": "O at 1.82, 1.83, 1.83 and 1.99 Å; nearest metal Zn at 2.70 Å", "moved_from_there_Å": 1.04, "in_the_perfect_film_in_r²SCAN": {"C_Q_MHz": 25.3, "η": 0.76}, "C_Q_MHz": {"r²SCAN": -16.5, "LAK": -16.4, "HSE06": -16.8}, "η": {"r²SCAN": 0.88, "LAK": 0.89, "HSE06": 0.88}}], "other_atoms_within_4_Å": {"columns": "the atom (and its neighbours), its distance from the defect in Å, C_Q in MHz in the perfect film in r²SCAN, the same here in r²SCAN, LAK and HSE06, and η here in r²SCAN", "rows": ["Ga 44 (4 O) 2.45 12.8 13.6 13.7 14.2 0.82", "O 144 (InGaZn) 2.53 5.41 5.13 4.79 5.32 0.56", "O 142 (Ga3) 2.62 5.74 6.47 6.10 6.64 0.06", "O 116 (GaZn2) 2.65 5.27 4.38 4.16 4.49 0.20", "Zn 71 (4 O) 2.79 -13.9 -13.4 -13.6 -14.0 0.82", "Zn 68 (4 O) 2.88 24.5 27.4 28.0 27.8 0.31", "O 165 (Ga2Zn) 2.93 5.95 6.06 5.66 6.21 0.24", "O 152 (InZn3) 3.01 -2.62 -2.95 -2.73 -3.12 0.59", "O 100 (InGa2) 3.02 6.07 5.89 5.54 6.10 0.15", "O 154 (InGaZn) 3.16 5.87 5.76 5.36 5.95 0.34", "O 162 (Ga2Zn) 3.31 4.47 4.67 4.39 4.81 0.83", "Zn 58 (4 O) 3.38 18.3 -18.2 -18.5 -19.0 0.88", "Ga 25 (4 O) 3.42 -10.5 -8.8 -8.8 -9.3 0.72", "Zn 53 (4 O) 3.47 -24.2 -18.9 -19.1 -19.7 0.66", "O 95 (Ga2Zn) 3.49 -4.68 -4.41 -4.14 -4.64 0.71", "O 140 (Ga2) 3.53 -5.16 -5.26 -4.92 -5.47 0.93", "In 6 (5 O) 3.68 -272 -316 -315 -334 0.69", "Ga 32 (4 O) 3.68 18.5 19.6 19.8 20.1 0.56", "Ga 41 (4 O) 3.75 -19.8 -19.4 -19.4 -20.2 0.62", "Ga 36 (4 O) 3.81 14.6 -14.2 -14.1 -14.8 0.86", "Ga 33 (4 O) 3.83 -11.2 -12.1 -12.1 -12.6 0.72"]}, "run_times": ["r²SCAN ground state, with core levels and field gradients, in VASP, 2 runs (168 to 169 atoms): 504 to 644 s each on 16 vCPUs (Intel Xeon).", "LAK ground state, with core levels and field gradients, in VASP (169 atoms): 681 s on 16 vCPUs (Intel Xeon).", "HSE06 ground state, with core levels and field gradients, in VASP (169 atoms): 4,292 s on 16 vCPUs (Intel Xeon)."]}